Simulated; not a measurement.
{"formula": "CsYVCl6", "space_group": "P312", "property": "electric field gradients and quadrupole couplings", "method": {"name": "r²SCAN+U+rVV10 (U = 1 eV on V)", "program": "dft", "known_error": "In our tests on 74 crystals, none a known magnet or with a U, 83 quadrupole couplings lay typically 10% from the measured ones, but small ones can be far off, and in four salts with nearly degenerate d orbitals Fe's Mössbauer splittings were mostly 1.6 to 3 times too large."}, "notes": ["The gradients are for atoms at rest. Vzz is the tensor's principal value of largest size. A coupling is the size of eQVzz/h, for the isotope's tabulated quadrupole moment Q (Stone, IAEA, INDC(NDS)-0833, 2021).", "The gradients are those of the magnetic state, whose order, uneven filling of the orbitals or slight distortion can give a site a gradient or an asymmetry that the structure's symmetry forbids. Where it makes a site's atoms differ, the largest is given. An NQR line leaves out the hyperfine field of that order, which would split it.", "The remaining notes are on the crystal's structure and ground state.", "In our tests on five chlorides and bromides, the gap in r²SCAN with a U was up to 1.5 eV too narrow.", "r²SCAN+U+rVV10 can choose the wrong magnetic order, or give one to a crystal that really has none."], "caution": "The crystal's structure or ground state is in some doubt; see the notes after the results.", "structure": {"cell": {"a": 6.61, "c": 7.81}, "sites": [["Cs", "1a", 0, 0, 0], ["Y", "1d", "1/3", "2/3", 0.5], ["V", "1f", "2/3", "1/3", 0.5], ["Cl", "6l", 0.3721, 0.0154, 0.3115]], "relaxed_in": "r²SCAN+U+rVV10 (U = 1 eV on V)", "starting_structure": "a calculated one from the Alexandria database"}, "values": {"sites": {"Cs": {"Vzz_1e21_V_per_m2": -7.12, "asymmetry": 0.0, "isotope": "133Cs", "quadrupole_coupling_size_MHz": 0.59, "highest_NQR_line_MHz": 0.126}, "Y": {"Vzz_1e21_V_per_m2": 1.16, "asymmetry": 0.0}, "V": {"Vzz_1e21_V_per_m2": -0.154, "asymmetry": 0.0, "isotope": "51V", "quadrupole_coupling_size_MHz": 0.194, "highest_NQR_line_MHz": 0.042}, "Cl": {"Vzz_1e21_V_per_m2": -5.09, "asymmetry": 0.66, "Vzz_axis": "at 87° to its shortest bond (to V)", "isotope": "35Cl", "quadrupole_coupling_size_MHz": 10.0, "highest_NQR_line_MHz": 5.38}}}, "ground_state": {"method": "r²SCAN+U+rVV10", "program": "dft", "energy_above_hull_meV_per_atom": 52, "magnetic_order": "ferromagnetic", "kind_of_order_is_decided_in_this_method": false}, "notes_on_the_results": {"notes": ["By Löwdin's projections, Cl's p orbital along the axis of Vzz holds 1.90 electrons, and the two across it 1.80 each on average. These counts move charge from anions to cations, so they compare only between sites with like neighbours, and to about 0.03 electron. In our tests an imbalance of under 0.2 electron followed the gradient poorly.", "The remaining notes are on the crystal's structure and ground state.", "The magnetic order is undecided, since the lowest states are too close to rank with confidence."]}, "run_times": {"this_property": ["r²SCAN+U+rVV10 single point with electric field gradients (9 atoms, 150 k-points, spin-polarised): 85 s on 4 vCPUs (Intel Xeon).", "r²SCAN+U+rVV10 single point (9 atoms, 150 k-points, spin-polarised): 71 s on 4 vCPUs (Intel Xeon).", "Together these used 10 vCPU-minutes."]}}